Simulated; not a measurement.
{"material": "amorphous SiO₂/largely crystalline HfO₂ with an oxide layer of 75% Ti and 25% Ho", "family": "dipole layers between amorphous silica and largely crystalline hafnia", "design": {"dopant": "Ho", "codopant": "Ti", "share": 75}, "added_cations_1e14_per_cm2": {"Ho": 1.81, "Ti": 5.44}, "method": "Learned potentials made this structure. NEP89 quenched the two films, and PET-MAD relaxed them, and then, with every mass set to 25 u, melted the middle of the stack at 5000 K, held it at 3200 K for 4.5 ps, cooled it to 1400 K in 9 ps and then to 100 K, and relaxed it. r²SCAN in our DFT code at 500 eV (PAW, Γ point, dipole correction) then relaxed it for up to 12 steps, towards 0.12 eV/Å. Atoms tagged 0 stayed where the potentials put them, and those tagged 2 moved as one body. The undoped stacks' and crystalline oxides' values were calculated beforehand in our DFT code, with the same PAW files. A threshold shift is the vacuum step of a blank, which is the same stack with a layer of HfO₂, less this stack's. The learned potential is poor for open 4f shells, so it melted Y in place of Ho, and only the DFT relaxation tells the two apart. There Ho is trivalent, with its 4f electrons held in the core, so their levels are left out of the gap.", "check_against_measurements": "This method missed its check: for six elements, differences between mean shifts were 0.32 V off, where 0.25 was allowed and predicting no change gives 0.44. That supports a large change's direction, and not its size. The other quantities are unchecked. No measured shift was compared for Ho. Measured with Ti alone, in other stacks: about +0.25 V for 1 nm of its oxide (Maeng et al., Applied Physics Letters 96, 082905, 2010).", "limits": "There is no silicon channel, gate metal or fixed charge, and the layer was put at the interface by hand. The potentials have no explicit long-range electrostatics. PET-MAD's energies favour large dipoles more than r²SCAN's do, so it probably exaggerates differences between layers. The slab's free faces can set its gap. The melt's height is fixed by an assumed volume for each oxide, which the added thickness mostly repeats.", "note": "This is one small glass. Its step scatters from glass to glass by 0.6 to 1.2 V, depending on the layer, so only the mean of many is a prediction. A state's shares are as our DFT code divides it among the atoms, and another division would give other shares.", "caution": "Some of these results are doubtful; see the notes after them.", "zero_of_the_shifts": "The blank only adds HfO₂ to HfO₂, which should shift nothing, yet its vacuum step lies 0.26 ± 0.05 V from that of the stack with no layer, for an unknown cause. So the zero of these shifts is unsure by about that much, and those from the blank were mostly more negative than the measured ones. This layer's mean shift is negative from the blank and positive from the stack with no layer, so the calculation doesn't show which way it moves a threshold.", "threshold_shift_of_all_cells_V": {"mean": -0.212, "standard_error": 0.063, "cells": 127, "mean_from_the_stack_with_no_layer": 0.057}, "r2SCAN": {"vacuum_step_hafnia_less_silica_eV": -2.437, "slab_gap_eV": 2.954, "highest_filled_state_shares": {"O": 0.95, "Si": 0.03, "Hf": 0.0, "Ti": 0.0, "Ho": 0.01}, "lowest_empty_state_shares": {"O": 0.22, "Si": 0.0, "Hf": 0.03, "Ti": 0.75, "Ho": 0.0}, "threshold_shift_V": 0.912, "largest_force_left_eV_per_angstrom": 0.096, "dopants": {"Ho": {"effective_coordination_number": 5.83, "oxygen_bond_angstrom": 2.275, "share_of_its_oxygens_on_Si": 0.45, "share_of_its_oxygens_on_Hf": 0.36}, "Ti": {"effective_coordination_number": 4.15, "oxygen_bond_angstrom": 1.856, "share_of_its_oxygens_on_Si": 0.36, "share_of_its_oxygens_on_Hf": 0.41}}, "Si_O_Si_bridges": 42, "oxygens_on_one_Si": 12, "O_O_bonds": 0}, "structure_from_the_learned_potentials": {"cell_angstrom": [10.5, 10.5, 29.0], "elements": "O Si Si O O O Si O O O O Si O Si Si O Si Si O O O Si Si O O O O O O O O O Si O O O Si Si O O O Si O O O O Si O Si O Si O O O O Si O O Si Si O O Si Si O O Si O Si O O O Hf O O Hf O O Hf O O O Hf Hf Hf O O Hf O O Hf O O Hf O O O Hf O O O O O O Hf Hf O O O O O O O O O O O Hf Hf O O O O O O Hf Hf O O Hf O O Hf Hf Hf O O O O Hf O Hf Hf Hf Ti O O O Ti O O Ti O O Ti Ho O O O O O O Ho O Ti O Ti", "tags": "11011110011110101111101110110111100101000000001100000110011111001001000012212211222112212211122211111112211121121222122111212212221122222111122111111111111111111111111", "positions_angstrom": [[1.563, 2.43, 9.428], [1.698, 8.011, 9.374], [0.545, 3.571, 8.82], [6.97, 3.35, 16.408], [0.069, 4.62, 9.974], [7.653, 2.81, 12.129], [4.023, 3.826, 12.458], [4.433, 6.752, 5.233], [5.133, 9.379, 5.729], [9.433, 10.076, 10.786], [4.861, 5.486, 9.45], [10.051, 6.086, 10.447], [2.214, 8.914, 17.857], [8.955, 9.348, 6.87], [5.093, 0.266, 16.247], [5.259, 4.156, 5.289], [8.736, 6.89, 13.001], [9.845, 9.742, 12.322], [9.74, 0.464, 13.392], [3.96, 0.91, 9.754], [7.198, 6.508, 12.805], [8.358, 6.497, 8.123], [2.272, 9.807, 11.72], [5.015, 5.12, 12.244], [3.399, 3.249, 11.069], [4.256, 7.725, 7.67], [8.718, 6.522, 9.668], [9.711, 6.041, 12.017], [6.817, 6.023, 8.047], [4.747, 2.692, 13.302], [8.95, 8.482, 12.834], [2.272, 7.254, 14.322], [5.588, 0.718, 9.41], [9.848, 2.943, 7.846], [9.446, 10.3, 8.084], [2.135, 0.913, 11.526], [4.066, 5.213, 5.667], [2.799, 1.896, 10.403], [5.896, 3.523, 7.699], [5.955, 1.586, 5.774], [10.474, 4.151, 5.556], [6.244, 3.152, 6.154], [1.408, 8.662, 7.907], [2.59, 8.597, 5.666], [10.284, 9.016, 5.944], [8.441, 7.936, 7.444], [5.783, 5.97, 13.392], [8.597, 1.833, 9.805], [6.064, 0.06, 6.388], [7.864, 3.404, 5.967], [1.165, 8.214, 6.374], [2.559, 4.74, 5.22], [1.379, 4.453, 7.723], [7.006, 10.289, 9.688], [0.889, 9.254, 12.352], [1.242, 4.994, 6.171], [0.971, 6.608, 6.202], [2.561, 6.646, 9.281], [7.451, 2.748, 10.563], [8.613, 0.224, 9.539], [6.028, 2.074, 10.134], [7.239, 4.202, 9.838], [9.262, 3.897, 6.631], [3.867, 6.323, 8.46], [2.441, 9.111, 10.264], [5.434, 0.229, 7.887], [4.122, 8.143, 6.072], [0.447, 7.402, 10.175], [6.134, 4.733, 8.761], [9.126, 5.378, 7.273], [7.634, 10.082, 6.23], [3.843, 5.244, 7.266], [3.525, 2.278, 18.391], [5.467, 7.64, 21.964], [5.465, 10.363, 21.77], [0.158, 2.093, 18.424], [8.966, 7.639, 21.962], [7.218, 5.154, 23.725], [0.231, 7.486, 18.329], [7.194, 6.185, 19.964], [8.969, 10.363, 21.771], [0.216, 2.713, 23.775], [8.966, 3.861, 23.352], [9.031, 4.785, 19.652], [7.269, 2.238, 18.258], [3.715, 5.154, 23.725], [8.964, 2.389, 21.962], [3.722, 7.43, 18.509], [3.715, 7.962, 23.777], [7.216, 2.712, 23.78], [8.931, 10.031, 19.652], [0.193, 3.638, 19.9], [9.089, 3.419, 17.941], [8.968, 9.11, 23.354], [0.217, 7.962, 23.777], [0.217, 10.404, 23.728], [4.937, 7.216, 13.978], [1.882, 4.834, 19.642], [2.092, 9.782, 14.92], [2.784, 4.49, 13.352], [8.904, 8.571, 18.131], [7.244, 8.923, 19.97], [0.152, 0.964, 20.128], [0.215, 5.154, 23.725], [1.967, 3.86, 23.352], [7.309, 7.36, 18.318], [7.038, 6.038, 16.76], [6.134, 0.85, 15.225], [7.216, 10.403, 23.728], [3.747, 6.246, 20.159], [7.098, 0.994, 20.047], [8.968, 5.114, 21.768], [3.594, 3.707, 19.932], [1.967, 10.362, 21.77], [5.467, 5.114, 21.769], [5.467, 2.389, 21.965], [7.255, 3.683, 19.712], [5.467, 3.86, 23.352], [7.216, 6.525, 22.252], [9.257, 6.023, 18.047], [8.884, 0.931, 18.204], [0.201, 6.216, 20.119], [1.967, 2.388, 21.962], [1.858, 3.392, 18.043], [3.716, 2.713, 23.778], [3.716, 1.274, 22.253], [5.372, 4.703, 19.701], [7.217, 7.962, 23.779], [1.965, 5.114, 21.769], [1.967, 9.11, 23.353], [3.649, 1.093, 16.563], [1.979, 6.301, 18.228], [0.215, 6.524, 22.251], [5.467, 9.11, 23.354], [0.215, 1.274, 22.252], [1.966, 7.64, 21.961], [3.716, 10.404, 23.728], [3.74, 8.91, 19.936], [3.832, 0.986, 19.994], [2.031, 10.025, 19.742], [0.298, 8.955, 19.756], [7.215, 1.274, 22.254], [3.716, 6.525, 22.251], [5.57, 9.982, 19.646], [2.345, 3.989, 14.991], [4.487, 9.305, 15.829], [9.316, 6.431, 14.466], [0.392, 0.905, 16.416], [3.628, 8.507, 14.265], [3.516, 9.354, 12.665], [5.536, 8.346, 18.212], [0.681, 6.759, 14.973], [5.336, 3.206, 18.185], [1.512, 2.436, 14.581], [2.041, 10.391, 16.494], [8.819, 4.769, 16.078], [1.904, 0.918, 18.348], [3.897, 4.152, 16.005], [0.865, 5.039, 15.59], [0.356, 7.762, 16.342], [5.772, 0.508, 17.803], [6.185, 4.883, 14.581], [6.734, 2.57, 14.052], [9.163, 2.833, 14.921], [10.404, 1.591, 14.702], [4.937, 5.756, 18.017], [5.644, 4.681, 16.463]]}, "structure_after_r2SCAN": {"cell_angstrom": [10.5, 10.5, 29.0], "elements": "O Si Si O O O Si O O O O Si O Si Si O Si Si O O O Si Si O O O O O O O O O Si O O O Si Si O O O Si O O O O Si O Si O Si O O O O Si O O Si Si O O Si Si O O Si O Si O O O Hf O O Hf O O Hf O O O Hf Hf Hf O O Hf O O Hf O O Hf O O O Hf O O O O O O Hf Hf O O O O O O O O O O O Hf Hf O O O O O O Hf Hf O O Hf O O Hf Hf Hf O O O O Hf O Hf Hf Hf Ti O O O Ti O O Ti O O Ti Ho O O O O O O Ho O Ti O Ti", "tags": "11011110011110101111101110110111100101000000001100000110011111001001000012212211222112212211122211111112211121121222122111212212221122222111122111111111111111111111111", "positions_angstrom": [[1.523, 2.377, 9.397], [1.676, 7.989, 9.363], [0.545, 3.571, 8.82], [6.713, 3.226, 16.316], [0.073, 4.597, 9.994], [7.556, 2.773, 12.13], [3.896, 3.77, 12.368], [4.433, 6.752, 5.233], [5.133, 9.379, 5.729], [9.399, 9.999, 10.74], [4.863, 5.492, 9.452], [10.039, 6.061, 10.445], [1.992, 8.803, 17.754], [8.955, 9.348, 6.87], [4.883, 0.14, 16.159], [5.259, 4.156, 5.289], [8.604, 6.832, 12.935], [9.759, 9.68, 12.278], [9.553, 0.416, 13.32], [3.939, 0.826, 9.76], [7.067, 6.481, 12.669], [8.358, 6.497, 8.123], [2.204, 9.777, 11.722], [4.894, 5.053, 12.197], [3.384, 3.19, 10.951], [4.256, 7.725, 7.67], [8.706, 6.502, 9.675], [9.67, 6.01, 12.02], [6.817, 6.023, 8.047], [4.57, 2.654, 13.276], [8.874, 8.419, 12.806], [2.14, 7.103, 14.326], [5.566, 0.679, 9.412], [9.848, 2.943, 7.846], [9.446, 10.3, 8.084], [2.104, 0.885, 11.523], [4.066, 5.213, 5.667], [2.76, 1.823, 10.349], [5.896, 3.523, 7.699], [5.955, 1.586, 5.774], [10.474, 4.151, 5.556], [6.244, 3.152, 6.154], [1.408, 8.662, 7.907], [2.59, 8.597, 5.666], [10.284, 9.016, 5.944], [8.441, 7.936, 7.444], [5.706, 5.877, 13.318], [8.574, 1.805, 9.826], [6.064, 0.06, 6.388], [7.864, 3.404, 5.967], [1.165, 8.214, 6.374], [2.559, 4.74, 5.22], [1.379, 4.453, 7.723], [6.985, 10.265, 9.695], [0.815, 9.245, 12.368], [1.242, 4.994, 6.171], [0.971, 6.608, 6.202], [2.555, 6.639, 9.274], [7.408, 2.721, 10.554], [8.586, 0.202, 9.521], [5.992, 2.051, 10.109], [7.228, 4.181, 9.844], [9.262, 3.897, 6.631], [3.867, 6.323, 8.46], [2.385, 9.092, 10.274], [5.434, 0.229, 7.887], [4.122, 8.143, 6.072], [0.436, 7.37, 10.178], [6.134, 4.733, 8.761], [9.126, 5.378, 7.273], [7.634, 10.082, 6.23], [3.843, 5.244, 7.266], [3.24, 2.119, 18.321], [5.17, 7.428, 21.855], [5.168, 10.152, 21.662], [-0.132, 1.955, 18.314], [8.669, 7.428, 21.854], [6.921, 4.942, 23.616], [-0.072, 7.322, 18.224], [6.903, 6.003, 19.863], [8.672, 10.151, 21.662], [-0.081, 2.501, 23.666], [8.669, 3.649, 23.243], [8.738, 4.614, 19.528], [6.991, 2.089, 18.121], [3.418, 4.942, 23.616], [8.667, 2.177, 21.854], [3.435, 7.275, 18.411], [3.418, 7.75, 23.668], [6.919, 2.5, 23.672], [8.645, 9.885, 19.539], [-0.092, 3.47, 19.792], [8.812, 3.294, 17.82], [8.671, 8.898, 23.245], [-0.08, 7.75, 23.668], [-0.08, 10.193, 23.619], [4.828, 7.067, 13.97], [1.603, 4.67, 19.527], [1.945, 9.626, 14.874], [2.569, 4.412, 13.154], [8.621, 8.438, 18.028], [6.969, 8.744, 19.877], [-0.154, 0.792, 20.018], [-0.082, 4.943, 23.616], [1.67, 3.648, 23.243], [7.033, 7.227, 18.244], [6.743, 5.918, 16.701], [5.92, 0.774, 15.165], [6.919, 10.191, 23.619], [3.455, 6.057, 20.049], [6.827, 0.806, 19.946], [8.671, 4.902, 21.659], [3.308, 3.524, 19.847], [1.67, 10.151, 21.662], [5.17, 4.902, 21.66], [5.17, 2.177, 21.856], [6.967, 3.505, 19.589], [5.17, 3.649, 23.243], [6.919, 6.313, 22.143], [8.959, 5.886, 17.933], [8.61, 0.79, 18.088], [-0.1, 6.034, 20.009], [1.67, 2.176, 21.854], [1.597, 3.259, 17.933], [3.419, 2.501, 23.669], [3.419, 1.062, 22.144], [5.082, 4.531, 19.578], [6.92, 7.75, 23.67], [1.668, 4.902, 21.66], [1.67, 8.898, 23.244], [3.417, 0.924, 16.499], [1.685, 6.163, 18.138], [-0.082, 6.312, 22.142], [5.17, 8.898, 23.245], [-0.082, 1.062, 22.143], [1.669, 7.428, 21.852], [3.419, 10.192, 23.62], [3.448, 8.719, 19.867], [3.552, 0.792, 19.893], [1.755, 9.854, 19.627], [0.025, 8.786, 19.642], [6.918, 1.062, 22.145], [3.419, 6.313, 22.142], [5.288, 9.8, 19.55], [2.126, 3.943, 14.8], [4.369, 9.154, 15.738], [9.063, 6.341, 14.426], [0.143, 0.835, 16.297], [3.509, 8.357, 14.224], [3.434, 9.28, 12.672], [5.246, 8.183, 18.138], [0.476, 6.67, 14.856], [5.038, 3.042, 18.065], [1.322, 2.359, 14.471], [1.77, 10.29, 16.404], [8.509, 4.699, 15.955], [1.61, 0.789, 18.27], [3.684, 4.108, 15.798], [0.637, 4.947, 15.434], [0.126, 7.631, 16.256], [5.549, 0.342, 17.715], [6.166, 4.781, 14.484], [6.552, 2.472, 13.983], [8.928, 2.779, 14.854], [10.187, 1.569, 14.602], [4.617, 5.584, 17.907], [5.392, 4.563, 16.346]]}, "notes_on_the_results": {"known_limit": "Where our DFT code holds a lanthanide's 4f shell in the core, it uses pslibrary's PAW files with an added f projector. That projector was set by agreement with VASP, so a repeat in VASP isn't wholly independent. "}, "run_times": ["melt and quench of 2 cells with the learned potential PET-MAD, 64 runs (167 atoms): 1,998 to 6,622 s each on 4 vCPUs (AMD EPYC, Intel Xeon).", "r²SCAN relaxation in our DFT code, 128 runs (167 atoms): 124 to 1,223 s each on 16 vCPUs (AMD EPYC, Intel Xeon).", "HSE06 single point in our DFT code, 4 runs (167 atoms): 518 to 1,206 s each on 16 vCPUs (AMD EPYC, Intel Xeon)."]}